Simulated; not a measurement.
{"formula": "Ba2Zn4Sn3Bi", "space_group": "P-4m2", "property": "Mössbauer parameters", "of": {"nucleus": "119Sn"}, "method": {"name": "r²SCAN", "program": "dft", "known_error": "In our tests its isomer shifts missed 27 measured ones by 0.12 mm/s on average, and its splittings were typically a quarter off, and too large for tin(II)."}, "notes": ["The parameters are for atoms at rest. Velocities are for the γ ray of 23.87 keV. The splitting has the sign of eQVzz, for the excited level's tabulated quadrupole moment Q of −132 mb (Stone, IAEA, INDC(NDS)-0833, 2021). A site's number counts its element's sites in the structure's order.", "The isomer shift is against CaSnO₃ or SnO₂, from the density at the nucleus by a straight line that is fitted to the measured shifts of 27 sites. How well it ranks similar crystals hasn't been tested.", "Spin–orbit coupling is left out, which can move the gradients at and beside Sn and Bi. In our tests it moved some heavy elements' by next to nothing, and Bi's in Bi₂Se₃ by over half.", "The remaining notes are on the crystal's structure and ground state.", "r²SCAN puts grey tin, the reference for Sn, about 0.1 eV per atom too far below white tin, the metal (against the real difference in Mehl et al., arXiv:2010.07168). So a metal's formation energy can be about 0.1 eV too high for each Sn atom, as our fit to measured intermetallics also finds, with a wide scatter. That changes its energy above the hull only where elemental Sn is a competing phase."], "values": {"sites": {"Sn1": {"isomer_shift_mm_per_s": 2.39, "quadrupole_splitting_mm_per_s": 1.7, "Vzz_1e21_V_per_m2": -20.5, "asymmetry": 0, "Vzz_axis": "along c"}, "Sn2": {"isomer_shift_mm_per_s": 1.83, "quadrupole_splitting_mm_per_s": -0.02}}, "mean_isomer_shift_mm_per_s": 2.02}, "structure": {"cell": {"a": 4.871, "c": 11.118}, "sites": [["Ba", "2g", 0, 0.5, 0.2379], ["Zn", "1a", 0, 0, 0], ["Zn", "1b", 0.5, 0.5, 0], ["Zn", "2g", 0, 0.5, 0.6367], ["Sn", "1c", 0.5, 0.5, 0.5], ["Sn", "2g", 0, 0.5, 0.8753], ["Bi", "1d", 0, 0, 0.5]], "relaxed_in": "r²SCAN", "starting_structure": "a calculated one from the Alexandria database"}, "ground_state": {"method": "r²SCAN", "program": "dft", "energy_above_hull_meV_per_atom": 17, "magnetic_order": "none"}, "notes_on_the_results": {"notes": ["At Sn2, a coarser mesh of k-points changes the quadrupole splitting by 0.01 mm/s.", "So its gradient, in 10²¹ V/m², isn't given as a value: Vzz = +0.25 along c (towards a neighbouring Zn) and η = 0.86.", "By Löwdin's projections, Sn1's valence shell holds 1.67 s and 3.12 p electrons, of which the p orbital along the axis of Vzz holds 1.24 electrons, and the two across it 0.94 each on average; Sn2's valence shell holds 1.54 s and 3.63 p electrons, of which the p orbital along the axis of Vzz holds 1.22 electrons, and the two across it 1.21 each on average. These counts move charge from anions to cations, so they compare only between sites with like neighbours, and to about 0.03 electron. In our tests such counts followed large changes of a gradient, but not always those of about 10%. In a few test crystals an s electron was worth about +3.6 mm/s of shift, and a p electron −0.4."]}, "run_times": {"this_property": ["r²SCAN single point with electric field gradients (10 atoms, 1,440 k-points): 25 s on 16 vCPUs (AMD EPYC).", "r²SCAN single point with electric field gradients (10 atoms, 648 k-points): 38 s on 4 vCPUs (AMD EPYC).", "r²SCAN single point (10 atoms, 384 k-points): 45 s on 4 vCPUs (AMD EPYC).", "Together these used 12 vCPU-minutes."]}}